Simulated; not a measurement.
{"formula": "AlP", "space_group": "F-43m", "property": "the cohesive energy", "method": {"name": "diffusion Monte Carlo on cohesion, starting from the crystal as relaxed in r²SCAN", "program": "QMCPACK 4.4.0; Quantum ESPRESSO 7.5", "as_run": ["QMCPACK calculated the energy by diffusion Monte Carlo, with the nodes of LDA's orbitals, for the structure that r²SCAN relaxed, and moved no atom."], "by_quantity": ["cohesive energy: diffusion Monte Carlo"], "in_general": "Fixed-node diffusion Monte Carlo on LDA's orbitals with ccECP pseudopotentials, extrapolated from two supercells and two time steps, without vibrations or spin–orbit coupling. In our tests this set-up missed twelve simple crystals' measurements without zero-point energy (Goldzak et al., 2022) by 0.05 eV per atom on average and 0.12 at most. r²SCAN's average was 0.06. This set-up missed some compounds of Ti or later groups' metals by up to 0.8. Quantum ESPRESSO gives the crystal's orbitals and size corrections, and QMCPACK its energy. The free atoms are QMCPACK's on PySCF's orbitals, or PySCF's alone for H, Li, Be, Na and Mg. Our own scripts extrapolate the energies.", "caveats": ["The error is that of the walks' statistics and of the extrapolation from two supercells to an endless crystal, with an allowance for the fixed nodes and the pseudopotentials. That allowance, 0.06 eV per atom, mostly cancels between two forms of one formula. But a run scatters by about 0.02, or about its statistical error where that is larger, and such scatter doesn't cancel."]}, "notes": ["QMCPACK calculated the energy by diffusion Monte Carlo, with the nodes of LDA's orbitals, for the structure that r²SCAN relaxed, and moved no atom.", "The error is that of the walks' statistics and of the extrapolation from two supercells to an endless crystal, with an allowance for the fixed nodes and the pseudopotentials. That allowance, 0.06 eV per atom, mostly cancels between two forms of one formula. But a run scatters by about 0.02, or about its statistical error where that is larger, and such scatter doesn't cancel. The statistical error is a chosen aim, which longer walks would lower."], "structure": {"cell": {"a": 5.479}, "sites": [["Al", "4a", 0, 0, 0], ["P", "4c", 0.25, 0.25, 0.25]], "relaxed_in": "r²SCAN", "starting_structure": "a measured one from the Crystallography Open Database"}, "values": {"cohesive_energy_by_diffusion_Monte_Carlo_in_eV_per_atom": 4.19, "correction_by_diffusion_Monte_Carlo_to_the_cohesive_energy_in_eV_per_atom": -0.04}, "notes_on_the_results": {"notes": ["Cohesive energy by diffusion Monte Carlo: 4.19 ± 0.07 eV per atom, from free atoms with the same pseudopotentials, without zero-point motion.", "r²SCAN itself gives 4.23 eV per atom, so the correction by diffusion Monte Carlo is −0.04 ± 0.07.", "The walks were in supercells of 16 and 60 atoms at a time step of 0.025 Ha⁻¹, and in the smaller at 0.05 too. Their cohesive energies were first corrected in LDA, by +0.054 and −0.032 eV per atom for their k-points, and by −0.344 and −0.092 for their size, after Kwee, Zhang and Krakauer (2008). The extrapolation to an endless crystal then changes the larger's by −0.014, and that to no time step by +0.000. The walks' statistics alone give an error of 0.013. In our tests this set-up bound four binary compounds of Mg or Al too weakly, by 0.05 to 0.12 eV per atom, so the cohesive energy of AlP may be too low by about that much."], "on_the_method": {"caveats": ["The walks' statistics alone give an error of 0.013. In our tests this set-up bound four binary compounds of Mg or Al too weakly, by 0.05 to 0.12 eV per atom, so the cohesive energy of AlP may be too low by about that much."], "uncertainty_of_the_calculation": {"cohesive energy": "0.07 eV per atom"}}}, "run_times": {"this_calculation": ["Quantum ESPRESSO, LDA ground states without and with the KZK finite-size correction (2 atoms, 288 k-points, 90 Ry cutoff): 13 s on 16 vCPUs (AMD EPYC)."]}}